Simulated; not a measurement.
{"material": "amorphous Zr₁O₁.₄₅N₀.₃₆ on 4H-SiC", "family": "amorphous insulators on GaN and silicon carbide", "design": {"channel": "4H-SiC", "host": "Zr", "guest": null, "share": 0.5, "nitrogen": 0.2}, "what": "one cell of amorphous Zr₁O₁.₄₅N₀.₃₆", "formula": "Zr36N14O51", "method": "Quenched from the melt with the learned potential PET-MAD, which also gave the vibrations, and relaxed with its cell in r²SCAN (our DFT code). The gap with vibrations is from one snapshot, so its difference from the gap at rest is noisy. A gap is at Γ. It passes over one filled level for every 20 anions, and up to as many empty ones that are spread over fewer than ten atoms. The optical permittivity is from r²SCAN in VASP.", "check_against_measurements": {"summary": "Barriers for holes were compared with 18 photoemission values from three groups, mostly of simple oxides on GaN. A change of insulator within one group's values was 0.63 eV off, against 1.03 eV for predicting no change, but among the metal oxides alone it was hardly better than predicting no change. Barriers for electrons failed the same check (1.6 eV off, no better than no change), and oxynitrides, the interface's own dipole and the other properties are unchecked.", "properties": {"barrier for holes": {"bar": "missed, with an error in a change of 0.63 eV, where 0.5 was allowed and predicting no change gives 1.03", "least_change_taken_as_resolved": "0.65 eV"}}, "failed": {"barrier for electrons": "an error in a change of 1.63 eV, against a bar of 0.50 and 1.60 for predicting no change"}}, "known_limit": "Against 12 measured cases on GaN and SiC, ten of this method's conduction edges were within about 0.8 eV, as often high as low. MgO's was about 3 eV too low, and that of an oxide of Al and Ti 1.5 eV too high. So a change in the barrier for electrons between insulators was no better than predicting none.", "caveats": ["By our own rule, a cell is partly crystallised if its cations' strongest Bragg peak is over half a perfect crystal's. Glassy ones have 0.15 to 0.4 of it, and some lie between.", "The hybrid's gaps of these glasses can miss those of real films by about 2 eV either way. Silica's is 9.9 eV against a measured 8.9 (Afanas'ev and Stesmans, 2000), and MgO's barriers on GaN are 2.3 eV for holes and 0.1 for electrons, against a measured 1.2 and 2.8 (Supardan and colleagues, 2019)."], "quench_ps": 13.8, "partly_crystallised": false, "density_g_cm3": 5.252, "optical_permittivity_zz": 5.222, "gap_ev": {"r2scan": 3.228, "hse06": 4.058, "dielectric_dependent_pbe0": 4.337, "dielectric_dependent_pbe0_with_vibrations": 4.419}, "cations": {"Zr": {"anions_around": 6.028, "median_bond_angstrom": 2.13}}, "largest_force_left_ev_angstrom": 0.023, "structure_from_learned_potential": {"lattice_angstrom": [[11.134, 0.0, 0.0], [0.0, 11.134, 0.0], [0.0, 0.0, 11.134]], "sites_fractional": [["O", 0.5864, 0.4971, 0.5016], ["Zr", 0.8907, 0.0375, 0.2155], ["Zr", 0.7728, 0.5647, 0.971], ["Zr", 0.7602, 0.5548, 0.4782], ["O", 0.3538, 0.5568, 0.1027], ["O", 0.2527, 0.2243, 0.7902], ["O", 0.6805, 0.2164, 0.5267], ["Zr", 0.5978, 0.3443, 0.6192], ["Zr", 0.1354, 0.9169, 0.1541], ["Zr", 0.5542, 0.9556, 0.0204], ["O", 0.0811, 0.4486, 0.5595], ["N", 0.8414, 0.2086, 0.1734], ["Zr", 0.3678, 0.1492, 0.5173], ["Zr", 0.407, 0.5035, 0.4339], ["O", 0.7849, 0.0587, 0.3594], ["O", 0.2101, 0.9967, 0.0168], ["O", 0.4598, 0.8232, 0.133], ["O", 0.3605, 0.3815, 0.3084], ["Zr", 0.3566, 0.8939, 0.6098], ["N", 0.9492, 0.8609, 0.1727], ["Zr", 0.8593, 0.8372, 0.0058], ["Zr", 0.929, 0.7011, 0.2636], ["O", 0.6106, 0.6078, 0.0735], ["O", 0.1957, 0.2327, 0.5155], ["N", 0.8984, 0.6463, 0.0873], ["Zr", 0.4787, 0.5092, 0.9718], ["O", 0.2745, 0.8734, 0.2713], ["Zr", 0.577, 0.0698, 0.7802], ["O", 0.9561, 0.2157, 0.6862], ["Zr", 0.6202, 0.7298, 0.2098], ["N", 0.1118, 0.4597, 0.0419], ["O", 0.8515, 0.2893, 0.8783], ["Zr", 0.6787, 0.289, 0.9549], ["O", 0.5922, 0.882, 0.3117], ["O", 0.3413, 0.464, 0.8467], ["N", 0.2995, 0.5337, 0.5862], ["N", 0.0535, 0.3639, 0.2569], ["Zr", 0.9409, 0.1176, 0.8492], ["O", 0.2338, 0.0017, 0.5131], ["O", 0.8013, 0.4383, 0.6223], ["N", 0.4231, 0.3214, 0.5705], ["O", 0.0097, 0.7978, 0.9106], ["Zr", 0.6089, 0.825, 0.4865], ["O", 0.5842, 0.2894, 0.281], ["O", 0.2185, 0.7551, 0.6087], ["O", 0.3726, 0.1351, 0.3334], ["Zr", 0.2042, 0.341, 0.9306], ["O", 0.7337, 0.6964, 0.5948], ["O", 0.4841, 0.6524, 0.846], ["Zr", 0.1037, 0.824, 0.7601], ["O", 0.2846, 0.8779, 0.7841], ["N", 0.5907, 0.8988, 0.8473], ["Zr", 0.9814, 0.3806, 0.418], ["N", 0.4193, 0.0603, 0.6772], ["O", 0.697, 0.8613, 0.0967], ["O", 0.0809, 0.0072, 0.7907], ["O", 0.4788, 0.6528, 0.3213], ["N", 0.2314, 0.5892, 0.3422], ["O", 0.0302, 0.7775, 0.4064], ["Zr", 0.9528, 0.3288, 0.0919], ["N", 0.4833, 0.758, 0.6223], ["O", 0.1588, 0.7248, 0.1168], ["O", 0.4365, 0.0655, 0.9192], ["O", 0.6044, 0.2585, 0.7784], ["O", 0.0555, 0.2274, 0.9671], ["Zr", 0.2336, 0.3634, 0.6452], ["Zr", 0.0612, 0.6224, 0.9775], ["Zr", 0.2739, 0.0508, 0.8504], ["Zr", 0.3339, 0.638, 0.7364], ["N", 0.7306, 0.9278, 0.5642], ["Zr", 0.1307, 0.6296, 0.4969], ["Zr", 0.4321, 0.9649, 0.2864], ["O", 0.5207, 0.3405, 0.042], ["Zr", 0.8211, 0.0961, 0.5742], ["O", 0.6523, 0.1117, 0.9651], ["Zr", 0.088, 0.0862, 0.4472], ["O", 0.9688, 0.9829, 0.5436], ["O", 0.1121, 0.4087, 0.78], ["Zr", 0.7422, 0.2377, 0.328], ["O", 0.2875, 0.3004, 0.0944], ["O", 0.9345, 0.2087, 0.4526], ["Zr", 0.4393, 0.2478, 0.1917], ["N", 0.7593, 0.7106, 0.3506], ["O", 0.8029, 0.4054, 0.3702], ["O", 0.9491, 0.5723, 0.4286], ["O", 0.9871, 0.7379, 0.6482], ["O", 0.8933, 0.0164, 0.9977], ["O", 0.7821, 0.0736, 0.7526], ["Zr", 0.2109, 0.4373, 0.2034], ["O", 0.1814, 0.6642, 0.8339], ["O", 0.463, 0.9589, 0.4686], ["O", 0.7634, 0.725, 0.8795], ["Zr", 0.9326, 0.3902, 0.7432], ["Zr", 0.3204, 0.6976, 0.2114], ["Zr", 0.8869, 0.816, 0.5273], ["N", 0.0675, 0.0521, 0.2712], ["O", 0.9259, 0.5303, 0.8688], ["O", 0.7886, 0.408, 0.0634], ["O", 0.4964, 0.0737, 0.1552], ["O", 0.6411, 0.4666, 0.8765], ["Zr", 0.6192, 0.7473, 0.7632]]}, "structure_after_r2scan": {"lattice_angstrom": [[10.978, -0.16, 0.363], [-0.16, 11.487, 0.557], [0.363, 0.557, 10.812]], "sites_fractional": [["O", 0.5863, 0.4991, 0.4796], ["Zr", 0.8835, 0.0348, 0.1984], ["Zr", 0.7767, 0.5794, 0.9664], ["Zr", 0.7651, 0.5395, 0.4451], ["O", 0.3471, 0.5587, 0.1029], ["O", 0.2453, 0.2461, 0.8036], ["O", 0.6565, 0.1608, 0.5668], ["Zr", 0.6103, 0.3336, 0.5878], ["Zr", 0.1296, 0.9141, 0.1686], ["Zr", 0.5512, 0.9763, 0.0164], ["O", 0.0643, 0.4695, 0.5521], ["N", 0.7963, 0.2065, 0.1584], ["Zr", 0.3824, 0.1672, 0.4982], ["Zr", 0.4057, 0.4914, 0.4277], ["O", 0.7781, 0.0453, 0.3657], ["O", 0.2077, 0.999, 0.0221], ["O", 0.454, 0.8338, 0.1301], ["O", 0.3546, 0.3692, 0.3086], ["Zr", 0.3788, 0.9088, 0.6232], ["N", 0.9406, 0.8676, 0.1686], ["Zr", 0.8728, 0.852, 0.9883], ["Zr", 0.9375, 0.6901, 0.2421], ["O", 0.6137, 0.612, 0.0769], ["O", 0.2012, 0.228, 0.514], ["N", 0.8961, 0.671, 0.0661], ["Zr", 0.4885, 0.5079, 0.9812], ["O", 0.2622, 0.853, 0.2877], ["Zr", 0.5647, 0.1109, 0.7708], ["O", 0.0212, 0.2778, 0.6841], ["Zr", 0.6184, 0.7364, 0.1976], ["N", 0.0988, 0.4701, 0.0584], ["O", 0.8501, 0.3044, 0.8574], ["Zr", 0.6988, 0.2942, 0.982], ["O", 0.5704, 0.8615, 0.3262], ["O", 0.3614, 0.4651, 0.8623], ["N", 0.3022, 0.5297, 0.5873], ["N", 0.0504, 0.3312, 0.2888], ["Zr", 0.956, 0.1483, 0.8386], ["O", 0.2168, 0.9821, 0.5466], ["O", 0.8201, 0.4295, 0.6003], ["N", 0.4253, 0.328, 0.5595], ["O", 0.0221, 0.8162, 0.8779], ["Zr", 0.6288, 0.7814, 0.4839], ["O", 0.5264, 0.2193, 0.3454], ["O", 0.2493, 0.7593, 0.6086], ["O", 0.3016, 0.1109, 0.3274], ["Zr", 0.201, 0.3646, 0.9363], ["O", 0.7614, 0.6592, 0.5731], ["O", 0.5022, 0.6534, 0.8502], ["Zr", 0.1097, 0.8702, 0.7093], ["O", 0.2709, 0.8994, 0.7873], ["N", 0.5708, 0.9297, 0.8326], ["Zr", 0.9612, 0.3497, 0.4559], ["N", 0.4061, 0.0839, 0.6778], ["O", 0.6968, 0.8787, 0.0809], ["O", 0.088, 0.0427, 0.7765], ["O", 0.4722, 0.6442, 0.3068], ["N", 0.2331, 0.5748, 0.3432], ["O", 0.0264, 0.7396, 0.4024], ["Zr", 0.9577, 0.3326, 0.1204], ["N", 0.4932, 0.7593, 0.6237], ["O", 0.1391, 0.7228, 0.1292], ["O", 0.4309, 0.0924, 0.9206], ["O", 0.6019, 0.2878, 0.7653], ["O", 0.0457, 0.2499, 0.9831], ["Zr", 0.2144, 0.3504, 0.6445], ["Zr", 0.0703, 0.6374, 0.963], ["Zr", 0.2699, 0.0662, 0.8443], ["Zr", 0.3539, 0.6291, 0.7354], ["N", 0.7324, 0.8782, 0.5875], ["Zr", 0.1582, 0.6312, 0.5109], ["Zr", 0.4146, 0.9546, 0.2972], ["O", 0.5331, 0.3365, 0.0766], ["Zr", 0.8116, 0.0472, 0.5717], ["O", 0.6556, 0.1252, 0.9542], ["Zr", 0.1098, 0.0866, 0.4365], ["O", 0.9791, 0.9464, 0.5644], ["O", 0.1274, 0.4445, 0.7828], ["Zr", 0.7057, 0.2029, 0.3297], ["O", 0.2761, 0.3085, 0.1011], ["O", 0.9454, 0.1695, 0.4845], ["Zr", 0.4106, 0.2365, 0.1961], ["N", 0.7529, 0.7004, 0.3281], ["O", 0.7661, 0.3446, 0.4078], ["O", 0.9244, 0.5238, 0.3471], ["O", 0.0195, 0.7155, 0.6493], ["O", 0.9054, 0.0326, 0.9928], ["O", 0.8193, 0.0822, 0.7447], ["Zr", 0.2013, 0.4363, 0.2213], ["O", 0.2173, 0.6681, 0.8479], ["O", 0.4592, 0.9946, 0.4653], ["O", 0.7674, 0.7487, 0.871], ["Zr", 0.9441, 0.4293, 0.738], ["Zr", 0.3176, 0.6943, 0.2025], ["Zr", 0.9051, 0.7826, 0.5374], ["N", 0.0496, 0.0464, 0.2673], ["O", 0.935, 0.5569, 0.8579], ["O", 0.8122, 0.4243, 0.0697], ["O", 0.4858, 0.073, 0.1638], ["O", 0.6566, 0.4647, 0.8974], ["Zr", 0.6249, 0.7878, 0.767]]}, "run_times": ["r²SCAN and HSE06 on the channel's crystal in our DFT code (8 atoms): 8 s on 16 vCPUs (Intel Xeon).", "melt, quench and vibrations of the glass with PET-MAD, 6 runs (101 atoms): 2,112 to 2,162 s each on 4 vCPUs (AMD EPYC).", "r²SCAN relaxation of the glass in our DFT code, 6 runs (101 atoms): 88 to 740 s each on 16 vCPUs (AMD EPYC).", "levels of the glass in our DFT code, once with HSE06 and twice with dielectric-dependent PBE0, 6 runs (101 atoms): 194 to 850 s each on 16 vCPUs (AMD EPYC, Intel Xeon).", "melt and quench of the insulator on the channel with PET-MAD, 10 runs (275 atoms): 688 to 2,676 s each on 16 vCPUs (AMD EPYC, Intel Xeon).", "r²SCAN relaxation of the stack in our DFT code, 10 runs (371 atoms): 179 to 554 s each on 16 vCPUs (AMD EPYC, Intel Xeon)."]}